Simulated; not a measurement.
{"formula": "ErPdPb", "space_group": "P-62m", "property": "electron–phonon coupling and superconductivity", "method": {"name": "An attempt at harmonic phonons and their coupling to the electrons by linear response in r²SCAN, without spin–orbit coupling, and then at the isotropic Eliashberg equations, with an assumed μ* of 0.13, the conventional value (arXiv:cond-mat/9604124), which we take at the phonons' root mean square energy", "program": "our DFT code", "known_error": "In our tests, several metals that have been made had an imaginary phonon in PBEsol, and of the 48 that didn't, three had one in r²SCAN."}, "notes": ["Our DFT code relaxed the crystal again in r²SCAN, where its volume is the same. Linear response gave its harmonic phonons and their coupling to the electrons, on a mesh that stands for a supercell 11 Å wide. The electrons' smearing of 0.4 eV, with which the phonons were calculated, can hide a weak charge-density wave. For the sums over the Fermi surface, the phonons and their coupling were interpolated onto a much denser mesh.", "The 4f moments of Er, which would break the pairs and could remove any transition, are left out. Spin–orbit coupling is left out, which may matter with Pb.", "The remaining notes are on the crystal's structure and ground state.", "Er is calculated as trivalent, with its 4f electrons held in the core, so their moment and levels are left out. Its PAW file is pslibrary's, regenerated with an added f projector that was set by agreement with VASP.", "The ground state's values with spin–orbit coupling are our DFT code's without it, plus the changes that VASP finds in r²SCAN, since our DFT code can't add it with our PAW files that hold 4f electrons in the core."], "caution": "Some of these results are doubtful; see the notes after them.", "values": {"electron_phonon_coupling_lambda": null, "superconducting_temperature_without_4f_moments_K": null}, "structure": {"cell": {"a": 7.774, "c": 3.796}, "sites": [["Er", "3f", 0.3972, 0, 0], ["Pd", "1a", 0, 0, 0], ["Pd", "2d", "1/3", "2/3", 0.5], ["Pb", "3g", 0.73, 0, 0.5]], "relaxed_in": "r²SCAN", "starting_structure": "a calculated one from the Materials Project"}, "ground_state": {"method": "r²SCAN", "program": "our DFT code", "energy_above_hull_meV_per_atom": 0, "magnetic_order_without_4f_moments": "none"}, "notes_on_the_results": {"notes": ["No value is given. In r²SCAN it has an imaginary harmonic phonon, of 2.0i meV at q = (0, 0, 0.5) in the reciprocal axes of the cell that is given. The crystal may distort, or be held by its atoms' own motion, or the functional may be wrong. A mode this small can also come from too few k-points. In that phonon, Pd has 85% of the atoms' mean square displacement and Er 15%. That displacement is 85% along c and 15% in the plane of a and b. Of the mean square motion between Pd and its nearest neighbours (Pb and Er), 8% is along the bonds and the rest across them. There were 3 runs, in which the phonons' mesh, the k-points and the Fermi surface's mesh stood for supercells of the following widths. At 11, 34 and 91 Å, some phonons came out imaginary between the calculated wavevectors, and λ was 0.31. At 15, 30 and 106 Å, a calculated phonon was imaginary, at 1.9i meV. At 15, 46 and 106 Å, a calculated phonon was imaginary, at 2.0i meV. The last run that gave numbers is the one at 11, 34 and 91 Å.", "The run's numbers follow all the same. They may be far off.", "Coupling: λ = 0.31, with 0.30 states per eV per atom at r²SCAN's Fermi level. The phonons that couple have a logarithmic mean of 7.4 meV and a root mean square of 9.2 meV, so λ⟨ω²⟩ = 26 meV². That product goes inversely as the mass of the atoms that move, so it weighs light atoms most, and compares the strength of scattering only between crystals of like masses. The highest phonon is 20.4 meV.", "Phonons under 7.4 meV give half of λ. By wavevector, the 36% of the zone that couples most strongly gives half. The three lowest of the 27 branches give 37%. By the atoms that move, Er gives 0.09, Pd gives 0.11 and Pb gives 0.11.", "Transition: the isotropic Eliashberg equations give none down to 0.1 K with an assumed repulsion of μ* = 0.13, or even 0.10.", "The coupling makes the electrons 1 + λ = 1.31 times as heavy, and with that their heat capacity over the temperature is γ = 2.77 mJ/(mol K²) per formula unit. The bands alone give a plasma energy of E = 3.2 eV and a Fermi speed of v = 0.54 × 10⁶ m/s, in the mean over directions. With no isotropic transition, no gap, penetration depth or coherence length is given.", "With an eighth of the points on the mesh for the Fermi surface, λ comes out 2% lower. The full mesh's density of states is within 3% of the converged one. These numbers are from the run at 11, 34 and 91 Å. The usual correction of the interpolated phonons, from a finer mesh of k-points, couldn't be had, so they are interpolated plainly, which can put λ a fifth or more off.", "The remaining notes are on the crystal's structure and ground state.", "Learned potentials relaxed some other structures of this formula and put them higher, and DFT didn't calculate them, so one may still be lower."]}, "run_times": {"this_property": ["Our DFT code, r²SCAN single point, 2 runs (9 atoms): 14 s (54 k-points) and 39 s (637 k-points) on 4 vCPUs (Intel Xeon).", "Our DFT code, r²SCAN relaxation (9 atoms, 250 k-points, 6 steps): 51 s on 4 vCPUs (Intel Xeon).", "Our DFT code, r²SCAN relaxation (9 atoms, 637 k-points, 7 steps): 28 s on 16 vCPUs (Intel Xeon).", "Our DFT code, r²SCAN DFPT electron–phonon coupling with its ground state, Boltzmann resistivity and Eliashberg equations (9 atoms, 324 k-points, 12-point q-mesh, 6,144-point fine k- and q-mesh): 17 min on 60 vCPUs (Intel Xeon).", "Our DFT code, r²SCAN DFPT electron–phonon coupling with its ground state, Boltzmann resistivity and Eliashberg equations, completed despite an imaginary phonon, 2 runs (9 atoms, 16-point q-mesh, 5,488-point fine k- and q-mesh): 11 min (128 k-points) and 17 min (432 k-points) on 60 vCPUs (Intel Xeon).", "Together these used 45 vCPU-hours."]}}